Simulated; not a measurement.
{"formula": "CaAgBiF6", "space_group": "P4_2nm", "property": "electric field gradients and quadrupole couplings", "method": {"name": "r²SCAN", "program": "dft", "known_error": "In our tests on 74 crystals, 83 quadrupole couplings of various elements lay typically 10% from the measured ones, and within 25% four times in five, though small ones can be far off."}, "notes": ["The gradients are for atoms at rest. Vzz is the tensor's principal value of largest size. A coupling is the size of eQVzz/h, for the isotope's tabulated quadrupole moment Q (Stone, IAEA, INDC(NDS)-0833, 2021, and for Bi arXiv:2503.19488). A site's number counts its element's sites in the structure's order. The gradients are calculated with harder PAW data than usual, which can change the gradients at elements other than Bi by about a tenth.", "Spin–orbit coupling is left out, which can move the gradients at and beside Bi. In our tests it moved some heavy elements' by next to nothing, and Bi's in Bi₂Se₃ by over half.", "The remaining notes are on the crystal's structure and ground state.", "r²SCAN puts Cu's and Ag's filled d levels too high, so such a compound's gap is typically 1 to 2 eV too narrow, and can close.", "With spin–orbit coupling a gap in r²SCAN is usually too narrow, so it needn't be nearer the real one than the gap without."], "caution": "Some of these results are doubtful; see the notes after them.", "values": {"sites": {"Ag": {"Vzz_1e21_V_per_m2": 6.15, "asymmetry": 0.87}, "Ca": {"Vzz_1e21_V_per_m2": 1.88, "asymmetry": 0.87, "isotope": "43Ca", "quadrupole_coupling_size_MHz": 1.85, "highest_NQR_line_MHz": 0.365}, "Bi": {"Vzz_1e21_V_per_m2": 10.8, "asymmetry": 0.63, "Vzz_axis": "at right angles to c", "isotope": "209Bi", "quadrupole_coupling_size_MHz": 110, "highest_NQR_line_MHz": 17.7}, "F1": {"Vzz_1e21_V_per_m2": 4.01, "asymmetry": 0.96}, "F2": {"Vzz_1e21_V_per_m2": 4.77, "asymmetry": 0.65}, "F3": {"Vzz_1e21_V_per_m2": 5.18, "asymmetry": 0.79}}}, "structure": {"cell": {"a": 5.298, "c": 11.082}, "sites": [["Ag", "2a", 0, 0, 0], ["Ca", "2a", 0, 0, 0.3338], ["Bi", "2a", 0, 0, 0.6653], ["F", "4c", 0.1846, 0.1846, 0.4969], ["F", "4c", 0.1998, 0.1998, 0.1816], ["F", "4c", 0.1999, 0.1999, 0.8156]], "relaxed_in": "r²SCAN", "starting_structure": "a calculated one from the Alexandria database"}, "ground_state": {"method": "r²SCAN", "program": "dft", "energy_above_hull_meV_per_atom": 88, "magnetic_order": "none"}, "notes_on_the_results": {"notes": ["By Löwdin's projections, Bi's p orbital along the axis of Vzz holds 0.39 electrons, and the two across it 0.42 each on average. These counts move charge from anions to cations, so they compare only between sites with like neighbours, and to about 0.03 electron. In our tests an imbalance of under 0.2 electron followed the gradient poorly.", "Where the asymmetry is near 1, Vzz's sign and axis say little."]}, "run_times": {"this_property": ["r²SCAN single point with electric field gradients (18 atoms, 128 k-points, 800 eV cutoff): 56 s on 4 vCPUs (AMD EPYC).", "r²SCAN single point (18 atoms, 128 k-points): 25 s on 4 vCPUs (AMD EPYC).", "Together these used 5.4 vCPU-minutes."]}}